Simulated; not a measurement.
{"material": "amorphous Zr₅₃Cu₂₆Al₂₁", "family": "amorphous metals", "design": {"base": "Zr", "second": "Al", "second_percent": 21, "third": "Cu", "third_percent": 26, "fourth": null, "fourth_percent": 0}, "nominal_atomic_percent": {"Al": 21.0, "Cu": 26.0, "Zr": 53.0}, "method": "One cell of this glass, which learned potentials quenched from the melt and DFT then relaxed. One cell's values scatter about the glass's. So fast a quench leaves more disorder than a real glass has, and the composition may really crystallise or unmix. VASP then calculated the cells in r²SCAN at one k-point, without spin. A cell counts as relaxed if no force is over 0.15 eV/Å. For the moduli, our DFT code relaxed the atoms of this cell further, to a tolerance of 0.01 eV/Å, in r²SCAN at one k-point, at VASP's volume and with spin treated as in VASP. No atom moved by more than 0.07 Å. Our DFT code then relaxed the atoms again under each of six strains, at ±1%. A cell gives no moduli if an atom then moves by over 0.15 Å. One k-point is coarse for a metal, so a finer mesh could move the moduli either way. The moduli are Voigt's averages, an upper bound. Neighbours are counted within the mean of their solid-angle shells, and their means are over the atoms. The mean bond length averages each kind of bond's median. The formation energy is from the elements' crystals and molecules, whose runs had their own cutoff and k-meshes, with no correction.", "check_against_measurements": {"summary": "Against measurements on amorphous metals, this method's mean error, and its root-mean-square error in a change, were: density 3% high and 9% (31 cases); Young's modulus 9% low and 17% (58 cases, and 2 with no value). Over amorphous materials of all sorts, they were 1% high and 2% for 50 bond lengths, and 1% high and 13% for 53 coordination numbers. No formation energy or thermal conductivity was compared. Magnetisations were compared almost only for alloys rich in Fe, Co and Ni. The spins start parallel, so a dilute alloy can keep a moment here and really be no ferromagnet, as Co₄₅Y₅₅ did, with 0.12 T. Moduli for which DFT relaxed the atoms under strain, as here, weren't compared with measurements. In those that were, a learned potential proposed how the atoms shift, which relaxes them less fully, and so gives stiffer values. So this record's method is probably further below measured moduli, on average, than that comparison shows.", "properties": {"density": {"bar": "missed, with an error in a change of 9%, against a bar of 5.5% and 80% for predicting no change", "least_change_taken_as_resolved": "10%"}, "Young's modulus": {"bar": "unchecked", "least_change_taken_as_resolved": "22%"}}}, "atoms_in_the_cell": {"Al": 21, "Cu": 25, "Zr": 52}, "density_g_per_cm3": 6.24, "youngs_modulus_gpa": 73.182, "mean_coordination": 12.265, "mean_bond_length_angstrom": 2.98, "formation_energy_ev_per_atom": -0.176, "bulk_modulus_gpa": 104.69, "shear_modulus_gpa": 26.448, "failures": [], "structure_from_the_learned_potential": {"cubic_cell_side_angstrom": 12.234, "positions_angstrom": {"Al": [[0.495, 6.156, 8.3], [9.542, 10.483, 1.297], [1.486, 6.68, 12.2], [8.465, 1.233, 5.703], [9.53, 5.714, 0.281], [11.666, 0.489, 9.194], [5.505, 0.426, 2.314], [3.552, 9.262, 11.207], [3.748, 9.908, 5.466], [4.079, 2.148, 5.951], [11.269, 10.057, 5.487], [0.25, 7.884, 3.856], [7.67, 10.4, 10.181], [8.554, 10.863, 5.155], [7.307, 10.41, 2.871], [6.509, 0.656, 12.02], [1.037, 5.773, 2.459], [8.802, 8.317, 8.977], [3.214, 3.766, 9.815], [6.247, 1.189, 7.516], [4.369, 10.442, 2.975]], "Cu": [[10.866, 7.301, 5.649], [5.058, 4.747, 11.194], [7.15, 5.282, 0.328], [7.333, 6.925, 7.531], [1.474, 10.017, 4.469], [1.611, 11.339, 2.455], [1.048, 4.887, 10.448], [4.799, 3.273, 7.884], [5.39, 5.419, 8.831], [4.144, 1.975, 11.45], [10.82, 1.658, 1.186], [7.51, 0.476, 9.466], [10.595, 4.47, 10.223], [11.811, 10.06, 2.843], [3.648, 2.0, 1.792], [5.002, 4.672, 5.63], [10.978, 1.056, 6.733], [3.319, 6.291, 1.876], [4.861, 8.143, 2.483], [11.065, 2.18, 10.852], [0.965, 9.027, 11.649], [8.929, 8.675, 6.419], [1.227, 8.653, 9.313], [1.237, 1.528, 1.86], [4.122, 11.921, 6.978]], "Zr": [[11.874, 4.222, 0.423], [5.093, 7.023, 0.127], [9.594, 8.733, 3.677], [11.35, 8.717, 7.907], [9.262, 2.512, 8.624], [9.931, 5.697, 7.658], [2.915, 3.815, 3.777], [10.458, 5.836, 3.097], [3.627, 9.628, 8.289], [2.255, 8.892, 1.759], [3.05, 6.722, 9.687], [6.019, 10.075, 0.431], [1.051, 2.259, 5.731], [4.992, 11.634, 9.881], [2.739, 4.768, 7.05], [12.147, 11.618, 0.574], [8.149, 6.127, 5.002], [0.155, 3.279, 8.468], [2.906, 0.457, 4.116], [5.567, 5.538, 3.248], [8.453, 8.263, 11.855], [1.631, 11.164, 10.133], [5.934, 11.899, 5.042], [7.26, 4.043, 6.985], [11.19, 7.027, 10.493], [1.635, 8.101, 6.551], [6.356, 8.59, 4.695], [11.297, 7.984, 1.104], [4.771, 7.168, 6.89], [1.024, 11.434, 6.931], [5.877, 8.196, 9.784], [3.371, 11.887, 0.451], [6.304, 2.781, 9.991], [8.633, 3.826, 2.717], [8.731, 2.911, 11.973], [5.944, 3.159, 1.159], [1.383, 1.832, 11.33], [9.424, 11.352, 7.891], [10.785, 10.038, 10.513], [8.368, 0.816, 2.397], [10.151, 3.505, 5.586], [6.274, 2.579, 4.188], [11.937, 3.178, 3.18], [11.345, 0.254, 4.012], [6.617, 9.983, 7.424], [3.046, 7.034, 4.375], [7.652, 7.239, 2.142], [2.764, 1.34, 8.49], [9.374, 0.141, 11.313], [0.412, 5.263, 5.438], [7.916, 5.522, 9.967], [2.827, 4.176, 0.461]]}}, "structure_relaxed_by_dft": {"cubic_cell_side_angstrom": 12.245, "positions_angstrom": {"Al": [[0.516, 6.257, 8.325], [9.721, 10.567, 1.382], [1.418, 6.618, 0.014], [8.423, 1.218, 5.69], [9.5, 5.704, 0.3], [11.722, 0.454, 9.093], [5.539, 0.425, 2.29], [3.614, 9.33, 11.224], [3.788, 9.879, 5.481], [3.965, 2.125, 5.996], [11.383, 10.044, 5.438], [0.279, 7.859, 3.825], [7.619, 10.387, 10.221], [8.629, 10.857, 5.174], [7.472, 10.436, 2.839], [6.487, 0.704, 12.018], [0.989, 5.698, 2.496], [8.777, 8.311, 9.073], [3.192, 3.788, 9.856], [6.261, 1.162, 7.52], [4.311, 10.484, 2.952]], "Cu": [[10.936, 7.375, 5.671], [5.047, 4.929, 11.061], [7.099, 5.386, 0.223], [7.369, 6.943, 7.565], [1.554, 10.03, 4.377], [1.721, 11.33, 2.353], [1.048, 4.923, 10.449], [4.732, 3.179, 7.934], [5.359, 5.365, 8.69], [4.188, 2.057, 11.447], [10.864, 1.603, 1.151], [7.503, 0.496, 9.546], [10.617, 4.457, 10.189], [11.915, 10.014, 2.766], [3.676, 2.015, 1.837], [4.955, 4.638, 5.706], [10.9, 0.922, 6.627], [3.251, 6.265, 1.977], [4.804, 8.137, 2.608], [11.065, 2.138, 10.783], [0.992, 8.989, 11.634], [8.929, 8.672, 6.486], [1.206, 8.646, 9.29], [1.255, 1.535, 1.889], [4.138, 11.915, 7.008]], "Zr": [[11.856, 4.197, 0.397], [4.963, 7.083, 0.252], [9.648, 8.713, 3.699], [11.299, 8.818, 7.943], [9.28, 2.519, 8.591], [9.976, 5.727, 7.602], [2.895, 3.803, 3.802], [10.461, 5.819, 3.133], [3.588, 9.575, 8.318], [2.264, 8.846, 1.713], [3.08, 6.783, 9.836], [6.002, 10.125, 0.49], [0.942, 2.199, 5.762], [4.981, 11.701, 9.837], [2.751, 4.858, 7.156], [0.015, 11.589, 0.485], [8.117, 6.191, 5.025], [0.219, 3.309, 8.494], [2.86, 0.478, 4.104], [5.528, 5.491, 3.319], [8.455, 8.334, 11.972], [1.667, 11.179, 10.148], [5.953, 11.893, 5.02], [7.265, 3.997, 6.934], [11.174, 7.021, 10.532], [1.552, 8.188, 6.483], [6.412, 8.658, 4.653], [11.272, 7.924, 1.105], [4.864, 7.251, 6.86], [1.112, 11.447, 6.91], [5.885, 8.093, 9.829], [3.458, 11.987, 0.394], [6.334, 2.842, 9.989], [8.554, 3.873, 2.686], [8.72, 2.904, 11.938], [5.96, 3.223, 1.13], [1.374, 1.819, 11.322], [9.329, 11.395, 7.969], [10.78, 10.03, 10.554], [8.385, 0.898, 2.408], [10.122, 3.478, 5.512], [6.178, 2.551, 4.187], [11.893, 3.163, 3.197], [11.46, 0.193, 3.892], [6.582, 9.923, 7.411], [3.039, 6.955, 4.479], [7.637, 7.246, 2.163], [2.693, 1.322, 8.554], [9.385, 0.111, 11.341], [0.41, 5.247, 5.459], [7.986, 5.445, 9.902], [2.84, 4.186, 0.492]]}}, "run_times": ["tight r²SCAN relaxation in our DFT code, 6 runs (98 to 102 atoms): 44 to 136 s each on 16 vCPUs (AMD EPYC).", "r²SCAN relaxations in our DFT code at a strain of each sign, 21 runs (98 to 102 atoms): 62 to 181 s each on 16 vCPUs (AMD EPYC, Intel Xeon)."]}